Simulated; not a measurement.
{"formula": "Y2ScCu", "space_group": "P4mm", "property": "electric field gradients and quadrupole couplings", "method": {"name": "r²SCAN", "program": "dft", "known_error": "In our tests on 74 crystals, none a known magnet or with a U, 83 quadrupole couplings lay typically 10% from the measured ones, but small ones can be far off, and in four salts with nearly degenerate d orbitals Fe's Mössbauer splittings were mostly 1.6 to 3 times too large."}, "notes": ["The gradients are for atoms at rest. Vzz is the tensor's principal value of largest size. A coupling is the size of eQVzz/h, for the isotope's tabulated quadrupole moment Q (Stone, IAEA, INDC(NDS)-0833, 2021). A site's number counts its element's sites in the structure's order.", "The gradients are those of the magnetic state, whose order, uneven filling of the orbitals or slight distortion can give a site a gradient or an asymmetry that the structure's symmetry forbids. Where it makes a site's atoms differ, the largest is given. An NQR line leaves out the hyperfine field of that order, which would split it.", "The remaining notes are on the crystal's structure and ground state.", "r²SCAN can give a metal moments that are too large, or that the real one lacks, and can choose the wrong order."], "caution": "Some of these results are doubtful; see the notes after them.", "structure": {"cell": {"a": 3.433, "c": 8.528}, "sites": [["Y", "1a", 0, 0, 0], ["Y", "1b", 0.5, 0.5, 0.3399], ["Sc", "1a", 0, 0, 0.6241], ["Cu", "1b", 0.5, 0.5, 0.7859]], "relaxed_in": "r²SCAN", "starting_structure": "a calculated one from the Alexandria database"}, "values": {"sites": {"Y1": {"Vzz_1e21_V_per_m2": -3.83, "asymmetry": 0.0}, "Y2": {"Vzz_1e21_V_per_m2": -4.09, "asymmetry": 0.0}, "Sc": {"Vzz_1e21_V_per_m2": 2.19, "asymmetry": 0.0, "isotope": "45Sc", "quadrupole_coupling_size_MHz": 11.6, "highest_NQR_line_MHz": 2.49}, "Cu": {"Vzz_1e21_V_per_m2": -0.23, "asymmetry": 0.0, "Vzz_axis": "along c", "isotope": "63Cu", "quadrupole_coupling_size_MHz": 1.22, "highest_NQR_line_MHz": 0.612}}}, "ground_state": {"method": "r²SCAN", "program": "dft", "energy_above_hull_meV_per_atom": 83, "magnetic_order": "ferromagnetic", "kind_of_order_is_decided_in_this_method": false}, "notes_on_the_results": {"notes": ["By Löwdin's projections, Cu's d orbitals hold 9.69 electrons, and dxy + dx²−y² − (dxz + dyz)/2 − dz² is 0.00, with z along the axis of Vzz. These counts move charge from anions to cations, so they compare only between sites with like neighbours, and to about 0.03 electron. A positive imbalance makes Vzz more positive, but uneven p orbitals, which aren't counted, often outweigh it.", "At Y1, Y2 and Sc, a coarser mesh of k-points may change the gradient by up to a quarter, or by 0.04 × 10²¹ V/m² where it is small.", "The remaining notes are on the crystal's structure and ground state.", "The magnetic order is undecided, since the lowest states are too close to rank with confidence."]}, "run_times": {"this_property": ["r²SCAN single point with electric field gradients, 4 runs (4 atoms, spin-polarised): from 2.1 min (3,888 k-points) to 4.8 min (9,522 k-points) on 16 vCPUs (Intel Xeon), summing to 13 min.", "r²SCAN single point (4 atoms, 2,304 k-points, spin-polarised): 4.5 min on 4 vCPUs (Intel Xeon).", "Together these used 3.9 vCPU-hours."]}}